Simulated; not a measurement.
{"formula": "FeAu2CrS4", "space_group": "P-3m1", "property": "magnetic ground state among collinear orders", "method": {"name": "r²SCAN", "program": "dft", "known_error": "On insulators without a U in our tests, it told rightly whether a magnet has a net moment or is an antiferromagnet in 124 of 135, missed measured ordered moments by 0.4 μB on average, and gave an order to 9 of 22 that really have none. Its competing phases and elements may have used any of our builds. Put on one zero, their energies agreed within 0.13 meV per atom in nine of ten, but about one magnetic run in fifty ended in another state."}, "notes": ["The moments are spins alone, and a site's is that within a sphere whose radius is about 0.4 of its atom's shortest bond.", "The values with spin–orbit coupling rest on a further run, with no atom moved and the spins started along c. All the others leave it out.", "r²SCAN's large moments can open a gap in a chalcogenide or pnictide of Fe, Co or Ni that is really a metal, as FeSe is, though a real gap may also be over twice as wide.", "The nearest spins form triangles, whose three spins can't all be opposed. So a non-collinear order, which this search leaves out, may be lower."], "caution": "Some of these results are doubtful; see the notes after them.", "values": {"magnetic_order": "antiferromagnetic", "kind_of_order_is_decided_in_this_method": true, "net_moment_μB_per_formula_unit": 0.0, "site_moments_μB": {"Fe": [1.1, -1.1], "Cr": [2.62, -2.62]}, "with_spin_orbit": {"sizes_of_spin_moments_μB": {"Fe": 1.1, "Cr": 2.62}}, "without_it_on_the_same_k_points": {"sizes_of_spin_moments_μB": {"Fe": 1.1, "Cr": 2.62}}, "list_of_orders_from_another_structure_or_filling": [{"order": "the ground state's order (spins opposed in 2/3 of the Fe–Fe pairs at 3.43 Å, 2/3 of the Cr–Cr pairs at 3.43 Å, 2/3 of the Fe–Fe pairs at 5.94 Å and all of the Cr–Fe pairs at 7.08 Å)", "energy_meV_per_magnetic_atom": -106}, {"order": "spins opposed in 2/3 of the Fe–Fe pairs at 3.43 Å, 2/3 of the Cr–Cr pairs at 3.43 Å, 2/3 of the Fe–Fe pairs at 5.94 Å and half of the Cr–Fe pairs at 7.08 Å", "energy_meV_per_magnetic_atom": -103}, {"order": "spins opposed in none of the Fe–Fe pairs at 3.43 Å, 2/3 of the Cr–Cr pairs at 3.43 Å, none of the Fe–Fe pairs at 5.94 Å and half of the Cr–Fe pairs at 7.08 Å", "energy_meV_per_magnetic_atom": -103}, {"order": "Cr opposed to Fe (spins opposed in none of the Fe–Fe pairs at 3.43 Å, none of the Cr–Cr pairs at 3.43 Å, none of the Fe–Fe pairs at 5.94 Å and all of the Cr–Fe pairs at 7.08 Å)", "energy_meV_per_magnetic_atom": -43}, {"order": "parallel spins", "energy_meV_per_magnetic_atom": 0}]}, "structure": {"cell": {"a": 3.422, "c": 14.234}, "sites": [["Fe", "1a", 0, 0, 0], ["Au", "2d", "1/3", "2/3", 0.245], ["Cr", "1b", 0, 0, 0.5], ["S", "2d", "1/3", "2/3", 0.0835], ["S", "2d", "1/3", "2/3", 0.4075]], "relaxed_in": "r²SCAN", "starting_structure": "a calculated one from the Open Quantum Materials Database"}, "ground_state": {"method": "r²SCAN", "program": "dft", "energy_above_hull_meV_per_atom": 35}, "notes_on_the_results": {"notes": ["By their coarse meshes of k-points, the list's energies can be several meV off.", "Spins are opposed in 2/3 of the Cr–Cr pairs at 3.42 Å and in 2/3 of the Fe–Fe pairs at 3.42 Å. The spins form alternating (012) layers, 2.7 Å apart.", "This is the lowest state found from 21 collinear starts. The list's distances and energies, per Fe or Cr atom, are from rougher runs with fewer k-points, on the structure to which parallel spins first relaxed. With the two compared states relaxed and with the full k-points, this state lies 9.7 meV per Fe or Cr atom below parallel spins. The list leaves out further states, from −103 up. In the list, the state at 0 is a metal.", "The starting structure's symmetry leaves electrons in a partly filled degenerate level, which this order's lower symmetry splits. Parallel spins weren't found with the same distortion, so the small difference between the two may hold more than a coupling of the spins.", "In its magnetic order, a distortion strains the crystal by up to 0.3% and shifts atoms by up to 0.02 Å, which is averaged out in the structure that is given.", "The list is from before parallel spins gained 101 meV per Fe or Cr atom, so its differences hold much of that gain, and aren't couplings of the spins."]}}